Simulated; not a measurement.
{"formula": "K2AgTaS4", "space_group": "Fddd", "property": "band gap under pressure", "method": {"name": "r²SCAN+rVV10, from cells of slightly less and more volume with the shape and atoms relaxed, at 0 K", "program": "dft", "known_error": "In our tests of r²SCAN on nine mostly stiff crystals without moments, the gap's dE/d ln V was on average 1.0 eV from the measured one and its dE/dP 7 meV per GPa, though a soft crystal's error per GPa can be many times that."}, "notes": ["The slopes leave out spin–orbit coupling, which can change them.", "The remaining notes are on the crystal's structure and ground state.", "r²SCAN+rVV10 puts Cu's and Ag's filled d levels too high, so such a compound's gap is typically 0.6 to 1.1 eV too narrow, and can close."], "caution": "Some of these results are doubtful; see the notes after them.", "values": {"gap_slope_with_pressure_meV_per_GPa": -20.0, "gap_slope_with_log_volume_eV": 0.42, "least_direct_gap_slope_with_log_volume_eV": 0.42, "hydrostatic_bulk_modulus_GPa": 21.0}, "structure": {"origin_choice": 2, "cell": {"a": 5.907, "b": 13.071, "c": 22.381}, "sites": [["K", "16g", 0.125, 0.125, 0.4434], ["Ag", "8a", 0.125, 0.125, 0.125], ["Ta", "8b", 0.125, 0.125, 0.625], ["S", "32h", 0.0889, 0.2704, 0.9343]], "relaxed_in": "r²SCAN+rVV10", "starting_structure": "a measured one from the Crystallography Open Database"}, "ground_state": {"method": "r²SCAN+rVV10", "program": "dft", "energy_above_hull_meV_per_atom": 0, "band_gap_eV": 2.73, "band_gap_with_spin_orbit_eV": 2.71, "magnetic_order": "none"}, "notes_on_the_results": {"notes": ["With 2% less and more volume (steps of 0.02 in ln V), and the shape and atoms relaxed, the pressure changes by +0.44 and −0.40 GPa, which is a bulk modulus of 21.0 GPa. Each 1% of volume changes a by 0.15%, b by 0.44% and c by 0.41%.", "The r²SCAN+rVV10 gap changes by −9 meV when squeezed and by +8 meV when stretched, so dE/d ln V is 0.42 eV and dE/dP is −20.0 meV per GPa.", "The gap stays direct, so the least direct gap has nearly the same slope.", "Its elastic constants didn't settle whether the structure is mechanically stable, and these results are for it with its symmetry kept.", "A slope of under 1 eV in the volume is within the method's error, so even its sign is unsure."]}, "run_times": {"this_property": ["r²SCAN+rVV10 relaxation in a fixed cell, 6 runs (16 atoms, 120 k-points): from 13 s (2 steps) to 22 s (4 steps) on 16 vCPUs (AMD EPYC), summing to 1.9 min.", "r²SCAN+rVV10 single point with band energies, 3 runs (16 atoms, 20 k-points, bands at 24 k-points): 8 to 10 s each on 16 vCPUs (AMD EPYC), summing to 27 s.", "Together these used 38 vCPU-minutes."]}}